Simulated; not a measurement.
{"formula": "Ga3AlO6", "space_group": "R-3", "property": "doping limits", "method": {"name": "r²SCAN supercells of the charged native defects, at one k-point, corrected for their size, and set against HSE06's band edges, with the energies of some that come near setting a limit from a larger supercell of 220 atoms", "program": "VASP 6.6.1, with our DFT code for the band edges and the permittivity, and pydefect 0.10.1 for the correction", "known_error": "Where two crystals' limits differed by 0.75 eV or more, the one with the lower value had reached the higher measured carrier density in 26 of 26 p-type pairs, mostly against three oxides, and 36 of 47 n-type ones, and in wide gaps the limits can be too hopeful by 0.7 eV or more."}, "notes": ["The limits are from vacancies of Ga, Al and O; interstitial Ga, Al and O; the antisites O on Ga, O on Al, Ga on O, Al on O and Ga on Al. Net charges are in brackets, with any spin. With its electrons paired, each is taken at its usual charges, or, if it has none, at growing charges of both signs, up to one that is too great for it, and beyond 4 only as far as its ions' full charges lead. Unpaired electrons are tried where one of those states has a level for them. A listed state needn't be the defect's stable one anywhere in the gap, and at a high charge may include carriers that the host traps beside it. The supercell has 80 atoms, and its images lie 9.9 Å apart. There, at one mean-value k-point, away from Γ, VASP relaxed 142 defect structures with PBEsol, and then, with r²SCAN, each defect's best at each charge that it held. A relaxation stops, often at its first step in the second functional, once it is predicted to gain under 4 meV more in the first or 8 meV in the second, and that gain is counted. One that runs out of steps may have up to 50 meV left. The size correction (after Kumagai and Oba) uses a static permittivity of 11.5 to 16.3 by axis.", "A limit is the Fermi level at which the first of these native defects costs nothing, and says nothing of whether a dopant dissolves or is shallow.", "The remaining notes are on the crystal's structure and ground state.", "The gap in r²SCAN is typically 20 to 30% too narrow, by our tests."], "caution": "Some of these results are doubtful; see the notes after them.", "values": {"host_band_gap_eV": 5.28, "p_type_limit_above_valence_band_eV": 1.38, "n_type_limit_below_conduction_band_eV": 0.28, "growth_for_these_limits": "the best for each doping"}, "structure": {"cell": {"a": 4.929, "c": 26.675}, "sites": [["Ga", "6c", 0, 0, 0.0737], ["Ga", "6c", 0, 0, 0.1784], ["Ga", "6c", 0, 0, 0.3213], ["Al", "6c", 0, 0, 0.4258], ["O", "18f", 0.001, 0.2994, 0.3759], ["O", "18f", 0.0109, 0.6955, 0.1246]], "relaxed_in": "r²SCAN", "starting_structure": "an ordered model of a disordered alloy, made by putting other elements into a structure from the Materials Project or the Crystallography Open Database and relaxing it with the learned potential PET-OMat"}, "ground_state": {"method": "r²SCAN", "program": "our DFT code", "energy_above_hull_meV_per_atom": 21, "magnetic_order": "none"}, "notes_on_the_results": {"notes": ["Aligned by the mean electrostatic potential, HSE06's valence-band top lies 0.82 eV below r²SCAN's, and its conduction-band bottom 0.25 eV above r²SCAN's, whose gap is 4.21 eV with the supercell's settings. The chemical potentials are bounded by the crystal's competing phases, calculated in our DFT code with r²SCAN at 0 K, and by O₂ at 1000 K and 1 bar, with free energies from CODATA and the NIST-JANAF tables. Any lower form of its own formula is ignored. These energies put the crystal 21 meV per atom above its competing phases of other formulas, which is within the functional's error, so it is taken as level with them, which narrows the chemical potentials' range or fixes them.", "With r²SCAN, VASP also relaxed the defects that come within 0.2 eV of setting a limit in a larger supercell, of 220 atoms whose images lie 13.0 Å apart, and corrected them likewise. That changed their energies by +0.05 eV for interstitial Al (3+), −0.15 eV for the Ga vacancy (3−) and −0.17 eV for the Al vacancy (3−). The results include those changes, while the structures and the other defects' energies are the first cell's. The first cell alone gave a p-type limit of 1.39 eV and an n-type limit of 0.23 eV. In our tests, doubling the cell once more moved such defects' pinning levels by 0.03 eV on average, either way, and by 0.16 at most.", "p-type limit: 1.38 eV, counted from the valence-band top into the gap. With the Fermi level there, interstitial Al (3+) costs nothing. This is with chemical potentials, counted from the elements at 0 K, of −3.57 eV for Ga, −6.62 eV for Al and −1.10 eV for O, in equilibrium with O₂ gas at 1000 K and 1 bar, solid Al₂O₃ from the Materials Project and solid Ga₂O₃ from the Materials Project.", "In that growth, with the Fermi level at the valence-band top, the formation energies, in the order in which the donors would pin it, are −4.13 eV for interstitial Al (3+), −3.52 eV for interstitial Ga (3+), −2.07 eV for the O vacancy (2+), −3.29 eV for Al on O (5+), −3.12 eV for Ga on O (5+), −1.58 eV for Al on O (4+, spin 1/2), −1.33 eV for Ga on O (4+, spin 1/2), 0.41 eV for Ga on O (3+), 0.70 eV for Al on O (3+), 2.21 eV for interstitial Ga (2+, spin 1/2), 1.37 eV for the O vacancy (+, spin 1/2), 4.55 eV for Ga on O (2+, spin 1/2), 5.05 eV for O on Ga (2+, spin 3/2), 5.39 eV for O on Al (2+, spin 1/2), 5.83 eV for Al on O (2+, spin 1/2), 5.89 eV for O on Ga (+, spin 1), 6.11 eV for O on Al (+, spin 1), 6.36 eV for interstitial Ga (+), 8.71 eV for Ga on O (+) and 10.28 eV for Al on O (+). Interstitial Al (3+) has 6 O at 1.87 Å.", "n-type limit: 0.28 eV, counted from the conduction-band bottom into the gap. With the Fermi level there, the Ga vacancy (3−) costs nothing. This is with chemical potentials, counted from the elements at 0 K, of −0.18 eV for Ga, −3.23 eV for Al and −3.36 eV for O, in equilibrium with solid Al₂O₃ from the Materials Project, solid Ga₂O₃ from the Materials Project and solid GaO from our own calculations. The limit depends on how stable solid GaO really is, for which only a predicted structure was used.", "In that growth, with the Fermi level at the conduction-band bottom, the formation energies, in the order in which the acceptors would pin it, are −0.84 eV for the Ga vacancy (3−), −0.53 eV for the Al vacancy (3−), 3.84 eV for O on Ga (5−), 4.38 eV for O on Al (5−), 2.38 eV for the Ga vacancy (2−, spin 1/2), 5.07 eV for O on Ga (4−, spin 1/2), 2.66 eV for the Al vacancy (2−, spin 1/2), 5.64 eV for O on Al (4−, spin 1/2), 3.06 eV for interstitial O (2−), 5.60 eV for O on Ga (3−), 6.50 eV for O on Al (3−), 8.48 eV for Ga on O (3−), 6.82 eV for O on Ga (2−, spin 1/2), 7.29 eV for O on Al (2−, spin 1/2), 8.15 eV for Ga on O (2−, spin 1/2), 12.30 eV for Al on O (3−), 5.14 eV for interstitial O (−, spin 1/2), 7.51 eV for Ga on O (−), 9.50 eV for O on Ga (−), 9.81 eV for O on Al (−) and 10.34 eV for Al on O (−). Where a defect costs more at a greater charge, by these energies it never takes that charge with the Fermi level in the gap. For a lower form of O on Ga (5−) there is only a rough estimate from PBEsol, by which it would pin the Fermi level later. Around the Ga vacancy (3−), its 6 nearest O (at first 1.91 to 2.07 Å away) move about 0.15 Å outwards.", "HSE06 often falls short in a gap this wide. DD-RSH-CAM, a hybrid whose exact exchange follows the crystal's screening in r²SCAN, puts the band edges 6.7 eV apart, by our DFT code and without spin–orbit coupling. In oxides that is often 0.5 eV or more too wide. With its edges in place of HSE06's, the same defects would give a p-type limit of 2.49 eV and an n-type limit of 0.62 eV. In our tests on four oxides and nitrides, published n-type limits lay within about 0.2 eV of DD-RSH-CAM's, and three p-type ones between the two hybrids'.", "O on Ga (3+) and O on Al (3+) are left out, since each doesn't hold that charge here, and takes electrons from the valence band or from distant atoms. Ga on Al (2−), Ga on Al (−) and Al on O (2−) are left out, since each doesn't hold that charge here, and gives electrons to the conduction band or to distant atoms. Whether a defect holds a charge was tested only in PBEsol or r²SCAN, so a state that is left out might be held with the Fermi level between r²SCAN's band edge and HSE06's."]}, "run_times": {"this_property": ["Our DFT code, r²SCAN single point (20 atoms, 50 k-points): 4 s on 4 vCPUs (AMD EPYC).", "Our DFT code, HSE06 single point with band energies (20 atoms, 32 k-points, bands at 2 k-points): 32 s on 16 vCPUs (AMD EPYC).", "Our DFT code, r²SCAN single point with band energies (20 atoms, 108 k-points, bands at 4 k-points): 10 s on 4 vCPUs (AMD EPYC).", "Our DFT code, r²SCAN DFPT Γ-point phonons, permittivity and Born charges with their ground state (20 atoms, 50 k-points, further k-points of its own for the field's response): 22 s on 16 vCPUs (AMD EPYC).", "pydefect, finite-size charge corrections, 190 runs: 2 to 4 s each on 4 vCPUs, summing to 7.2 min.", "Our DFT code, r²SCAN DFPT permittivity and Born charges with their ground state (20 atoms, 50 k-points, further k-points of its own for the field's response): 14 s on 16 vCPUs (AMD EPYC).", "Our DFT code, RPA@r²SCAN dielectric matrix at one q-point with its ground state (20 atoms, 4 k-points, 780 empty bands, 150 eV screening cutoff): 12 s on 16 vCPUs (AMD EPYC).", "Our DFT code, DD-RSH-CAM single point (20 atoms, 32 k-points): 28 s on 16 vCPUs (AMD EPYC).", "Our DFT code, DD-RSH-CAM's screened stand-in single point with band energies (20 atoms, 32 k-points, bands at 2 k-points): 45 s on 16 vCPUs (AMD EPYC).", "Its runs, timed or not, include those on the perfect crystal, and any on an element, but not those behind its hull of competing phases."]}}